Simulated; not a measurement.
{"material": "amorphous Ta₆₂Ge₁₇Ti₁₃Hf₈ oxide", "family": "optical oxide films and glasses", "design": {"base": "Ta", "second": "Ti", "second_percent": 13, "third": "Ge", "third_percent": 17, "fourth": "Hf", "fourth_percent": 8}, "nominal_atomic_percent": {"Ge": 5.14, "Hf": 2.42, "O": 69.79, "Ta": 18.73, "Ti": 3.93}, "method": "One cell of this glass, which learned potentials quenched from the melt and DFT then relaxed. One cell's values scatter about the glass's. Springs kept the hot anions from pairing. So fast a quench leaves more disorder than a real glass has, and the composition may really crystallise or unmix. VASP then calculated the cells in r²SCAN+rVV10 at one k-point, without spin. A cell counts as relaxed if no force is over 0.15 eV/Å. A learned potential proposes how the ions follow a strain or a field, and directions in which it slides are pinned. That can leave one cell's modulus a fifth too high. The moduli are Voigt's averages, an upper bound. Neighbours are counted within 1.32 times the cation's usual distance to its three nearest anions, and their means are over the cations. The mean bond length averages each kind of bond's median. The formation energy is from the elements' crystals and molecules, whose runs had their own cutoff and k-meshes, with no correction. The electrons' responses are plain r²SCAN's. The spectrum is of independent electrons on a finer mesh, with the empty bands raised by HSE06's shift. Tauc's line is fitted where α is 30,000 to 200,000 per cm, and no gap is given where it ends well below the cells' lowest transitions. The index is at 633 nm, from ε∞ in a finite field, with that spectrum's dispersion.", "check_against_measurements": {"summary": "Against measurements on dense films and bulk glasses of oxides and oxynitrides, this method's mean error, and its root-mean-square error in a change, were: density 1% low and 5% (45 cases); Young's modulus 18% low and 21% (29 cases); index 1% high and 3% (34 cases); dielectric constant κ 3% low and 37% (76 cases); Tauc gap 13% low and 23% (31 cases, and 1 with no value). Over amorphous materials of all sorts, they were 1% high and 2% for 50 bond lengths, and 1% high and 13% for 53 coordination numbers. No formation energy or thermal conductivity was compared.", "properties": {"density": {"bar": "met", "least_change_taken_as_resolved": "12%"}, "Young's modulus": {"bar": "missed, with an error in a change of 21% (23% among films), against a bar of 11% and 64% for predicting no change", "least_change_taken_as_resolved": "26%"}, "refractive index": {"bar": "missed, with an error in a change of 4.1% among films, against a bar of 3.5% and 19% for predicting no change", "least_change_taken_as_resolved": "7%"}, "dielectric constant κ": {"bar": "missed, with an error in a change of 37% (45% among films), against a bar of 15% and 90% for predicting no change", "least_change_taken_as_resolved": "57%"}, "Tauc gap": {"bar": "missed, with an error in a change of 23%, against a bar of 9% and 39% for predicting no change", "least_change_taken_as_resolved": "26%"}, "mean bond length": {"bar": "missed, with an error in a change of 2.7% among films, against a bar of 2% and 22% for predicting no change", "least_change_taken_as_resolved": "4%"}, "mean coordination number": {"bar": "missed, with an error in a change of 13% (15% among films), against a bar of 10% and 69% for predicting no change", "least_change_taken_as_resolved": "17%"}}}, "atoms_in_the_cell": {"Ge": 5, "Hf": 3, "O": 69, "Ta": 18, "Ti": 4}, "density_g_per_cm3": 6.598, "youngs_modulus_gpa": 86.123, "mean_coordination": 5.167, "mean_bond_length_angstrom": 1.915, "formation_energy_ev_per_atom": -2.907, "static_dielectric_constant": 15.856, "refractive_index": 2.046, "tauc_gap_ev": 4.586, "bulk_modulus_gpa": 67.263, "shear_modulus_gpa": 33.469, "electronic_dielectric_constant": 4.025, "hse06_gap_between_levels_at_gamma_ev": 4.46, "failures": [], "structure_from_the_learned_potential": {"cubic_cell_side_angstrom": 11.194, "positions_angstrom": {"Ge": [[0.558, 4.407, 6.415], [9.996, 9.906, 6.633], [5.253, 6.704, 11.165], [3.591, 5.835, 2.459], [6.574, 3.342, 6.658]], "Hf": [[1.552, 1.666, 6.813], [7.107, 10.605, 10.618], [5.284, 10.178, 2.796]], "O": [[9.161, 3.123, 8.007], [2.163, 7.916, 6.18], [1.168, 0.473, 2.649], [2.088, 3.767, 7.191], [7.839, 3.469, 5.463], [3.921, 4.9, 3.884], [8.643, 2.028, 3.234], [8.263, 0.915, 5.824], [10.629, 7.074, 10.422], [3.277, 9.067, 8.273], [3.126, 10.679, 10.208], [10.509, 5.36, 7.174], [6.824, 6.207, 10.555], [8.529, 6.952, 8.437], [8.757, 6.107, 0.927], [5.445, 0.668, 9.68], [1.502, 6.782, 8.973], [5.39, 10.042, 6.785], [6.948, 4.866, 7.574], [9.852, 11.077, 2.515], [9.102, 4.984, 9.861], [4.283, 2.925, 11.081], [10.532, 0.545, 11.048], [0.842, 9.696, 9.174], [2.64, 2.674, 2.387], [7.065, 10.638, 3.72], [2.662, 5.12, 1.2], [1.674, 0.39, 5.301], [0.168, 5.906, 1.403], [1.208, 9.973, 0.652], [5.93, 10.432, 1.013], [2.234, 7.521, 0.252], [7.014, 3.281, 10.378], [4.166, 0.441, 3.604], [7.117, 3.95, 1.888], [10.37, 0.318, 7.262], [1.087, 9.196, 3.748], [8.285, 7.599, 3.077], [3.468, 9.608, 2.014], [2.657, 2.632, 5.077], [5.831, 7.288, 8.03], [7.156, 7.818, 5.788], [0.021, 2.803, 6.017], [9.527, 3.148, 0.78], [5.068, 3.426, 5.827], [1.582, 5.371, 5.277], [6.147, 9.598, 9.105], [8.234, 8.879, 10.712], [7.933, 0.847, 0.671], [10.505, 8.452, 1.892], [8.399, 9.686, 7.367], [6.71, 5.375, 4.083], [1.052, 1.261, 8.731], [9.74, 10.055, 4.91], [5.406, 8.293, 3.521], [11.056, 8.601, 6.963], [6.758, 1.972, 7.698], [9.422, 4.917, 3.336], [4.87, 3.643, 8.511], [8.272, 0.5, 9.262], [3.436, 0.771, 7.576], [5.11, 6.231, 1.663], [3.98, 5.685, 6.885], [1.376, 4.277, 10.57], [2.683, 7.108, 3.218], [4.729, 8.345, 11.035], [4.251, 5.865, 9.969], [1.805, 1.574, 0.086], [10.877, 6.904, 4.161]], "Ta": [[0.993, 0.17, 10.218], [10.014, 6.766, 2.445], [6.695, 8.865, 7.389], [3.399, 4.311, 5.588], [1.078, 6.12, 10.921], [3.063, 9.224, 0.303], [8.716, 1.35, 7.715], [8.751, 7.142, 10.304], [8.637, 0.242, 4.128], [1.522, 8.343, 8.008], [2.485, 1.19, 3.745], [4.345, 10.658, 8.439], [6.817, 7.227, 4.073], [2.578, 3.177, 0.574], [5.132, 5.58, 8.311], [7.986, 3.883, 3.607], [8.155, 4.272, 0.321], [1.419, 7.53, 4.524]], "Ti": [[0.298, 10.047, 2.31], [5.517, 2.51, 9.737], [9.479, 1.28, 1.197], [8.932, 5.05, 8.07]]}}, "structure_relaxed_by_dft": {"cubic_cell_side_angstrom": 11.112, "positions_angstrom": {"Ge": [[0.423, 4.389, 6.363], [10.138, 9.853, 6.416], [5.206, 6.64, 0.062], [3.466, 5.847, 2.514], [6.398, 3.274, 6.628]], "Hf": [[1.362, 1.588, 6.716], [7.092, 10.536, 10.588], [5.211, 10.126, 2.823]], "O": [[9.06, 3.152, 7.982], [2.475, 7.843, 6.14], [1.13, 0.515, 2.601], [1.923, 3.708, 7.157], [7.696, 3.371, 5.452], [3.799, 4.904, 3.932], [8.513, 2.04, 3.202], [8.224, 0.826, 5.771], [10.583, 7.068, 10.337], [3.426, 8.889, 8.386], [3.083, 10.656, 10.141], [10.301, 5.395, 7.09], [6.777, 6.148, 10.556], [8.297, 7.09, 8.423], [8.724, 6.075, 0.931], [5.479, 0.568, 9.567], [1.533, 6.706, 8.887], [5.597, 9.88, 6.809], [6.832, 4.818, 7.514], [9.741, 11.047, 2.374], [9.015, 5.043, 9.766], [4.263, 2.811, 10.961], [10.423, 0.507, 10.85], [0.872, 9.652, 8.907], [2.691, 2.65, 2.374], [7.031, 10.481, 3.669], [2.637, 5.084, 1.201], [1.664, 0.293, 5.245], [0.165, 5.898, 1.431], [1.167, 9.865, 0.594], [5.886, 10.405, 1.037], [2.269, 7.479, 0.262], [6.946, 3.301, 10.235], [4.212, 0.511, 3.682], [7.027, 3.957, 1.856], [10.473, 0.375, 7.063], [1.086, 9.199, 3.733], [8.118, 7.506, 3.009], [3.384, 9.66, 2.027], [2.433, 2.62, 5.018], [5.726, 7.18, 7.959], [7.152, 7.68, 5.753], [10.953, 2.792, 5.948], [9.495, 3.19, 0.734], [4.9, 3.297, 5.775], [1.474, 5.398, 5.301], [6.295, 9.388, 9.108], [8.266, 8.875, 10.829], [7.851, 0.994, 0.552], [10.373, 8.424, 1.918], [8.62, 9.507, 7.23], [6.552, 5.298, 4.111], [1.081, 1.336, 8.685], [9.798, 10.044, 4.715], [5.246, 8.263, 3.599], [0.198, 8.561, 6.521], [6.727, 1.909, 7.654], [9.317, 4.887, 3.381], [4.824, 3.54, 8.397], [8.289, 0.406, 9.076], [3.404, 0.61, 7.45], [5.034, 6.235, 1.775], [3.854, 5.59, 6.902], [1.361, 4.238, 10.482], [2.487, 7.085, 3.225], [4.753, 8.302, 11.026], [4.199, 5.757, 10.007], [1.712, 1.569, 0.128], [10.716, 6.94, 4.227]], "Ta": [[1.03, 0.148, 10.092], [9.92, 6.733, 2.507], [6.942, 8.62, 7.466], [3.249, 4.264, 5.607], [1.097, 6.077, 10.871], [3.078, 9.203, 0.301], [8.704, 1.35, 7.59], [8.713, 7.158, 10.303], [8.573, 0.25, 4.016], [1.704, 8.25, 7.904], [2.474, 1.164, 3.718], [4.471, 10.512, 8.269], [6.668, 7.157, 4.053], [2.571, 3.14, 0.561], [5.033, 5.516, 8.31], [7.853, 3.867, 3.609], [8.067, 4.282, 0.307], [1.349, 7.591, 4.639]], "Ti": [[0.28, 9.99, 2.265], [5.494, 2.43, 9.634], [9.448, 1.318, 1.056], [8.767, 5.007, 8.0]]}}, "run_times": ["melt and quench on the learned potential PET-MAD-S 1.6 (with VASP's single points, to correct its pressure), 6 runs (96 to 103 atoms): 8,172 to 16,192 s each on 4 vCPUs (AMD EPYC).", "r²SCAN+rVV10 relaxation in VASP, 6 runs (96 to 103 atoms): 836 to 5,919 s each on 16 vCPUs (AMD EPYC, Intel Xeon).", "r²SCAN response to a field in VASP, 4 runs (96 to 103 atoms): 1,675 to 2,764 s each on 16 vCPUs (AMD EPYC, Intel Xeon).", "r²SCAN+rVV10 force constants in VASP, 4 runs (96 to 103 atoms): 1,247 to 1,884 s each on 16 vCPUs (AMD EPYC, Intel Xeon).", "r²SCAN+rVV10 elastic constants in VASP, 6 runs (96 to 103 atoms): 1,409 to 2,669 s each on 16 vCPUs (AMD EPYC, Intel Xeon).", "HSE06 levels in VASP, 4 runs (96 to 103 atoms): 251 to 373 s each on 16 vCPUs (AMD EPYC, Intel Xeon).", "r²SCAN optical spectrum in VASP, 4 runs (96 to 103 atoms): 886 to 1,128 s each on 16 vCPUs (AMD EPYC, Intel Xeon)."]}